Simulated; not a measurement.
{"series": "AlH(CH3)2* → AlH(CH3)* + CH3* on NiAl(110)", "what_changes": "the layer that covers the face", "about": "These values are gathered from the members' own records, and the series may have further members that aren't given here. A pair of members is compared in the methods that have both. The methods disagree on it if two put it in opposite orders, each by more than any stated margin, and it's otherwise too close to tell if one is within that margin. Signs are counted likewise. A percentage is null where the mean size is within the margin. Agreement between methods doesn't show that they're right.", "quantities": [{"quantity": "the top above the free molecule, in eV", "methods_and_checks": ["Plane-wave PAW DFT. rev-vdW-DF2 made the structures and vibrations, from starts that learned potentials proposed, and r²SCAN+rVV10, optB88-vdW and RPBE are single points on those structures. optB88-vdW is close kin to rev-vdW-DF2, so their agreement shows little. RPBE has no dispersion, so it binds large fragments too weakly, to the slab and to each other. A star marks what is adsorbed. Energies are electronic, with no zero-point energy unless they say so. PET-MAD ran with D3 dispersion. A covered cell keeps its whole layer, and no barrier to getting through that is counted. Against 15 barriers of small molecules on Ru, Rh, Ir and NiAl, derived from measurements (three are those of functionals that match molecular beams, one of them RPBE), the mean absolute error was 0.41 eV (46% of the mean size) in rev-vdW-DF2, 0.50 (55%) in r²SCAN+rVV10, 0.35 (39%) in optB88-vdW and 0.16 (18%) in RPBE. On average rev-vdW-DF2 put the 7 from the gas 0.56 eV (77%) too low, the 5 splittings on the surface 0.29 eV (31%) too low and the 3 recombinations 0.28 eV (22%) too high. In rev-vdW-DF2, 29 differences between them of over 0.2 eV (0.87 on average) were 58% off, and 86% had the right sign. So rev-vdW-DF2 missed our pass mark (0.2 eV and 25%, with differences under 50% off and 85% right in sign). RPBE met it. Trends between faces are barely tested. No measured case had a halogen, a precursor or a large ligand, or was on Mo or a silicide. That check is of clean faces. Among spectators only two values were checked, water's binding among O on Ru and CO's barrier to burning among O on Rh (with 0.44 of a layer, against the measured 0.5), and the mean absolute error was 0.18 eV (20% of the mean size) in rev-vdW-DF2, 0.33 (37%) in r²SCAN+rVV10, 0.18 (21%) in optB88-vdW and 0.27 (30%) in RPBE. These are too few for a pass."], "members": [{"member": "none", "rev-vdW-DF2": -1.4, "r²SCAN+rVV10": -1.78, "RPBE": -0.54}, {"member": "iPr-amd*, 2 in the cell, or 1.2 a nm² (iPr-amd is N,N'-diisopropylacetamidinate, C8H17N2)", "rev-vdW-DF2": -1.28, "r²SCAN+rVV10": -1.6, "optB88-vdW": -1.26, "RPBE": -0.02}, {"member": "iPr-dad*, 2 in the cell, or 1.2 a nm² (iPr-dad is 1,4-diisopropyl-1,4-diazabutadiene, C8H16N2)", "r²SCAN+rVV10": -1.66, "optB88-vdW": -1.26, "RPBE": 0.09}, {"member": "(Cp)*, 4 in the cell, or 2.4 a nm² (Cp is cyclopentadienyl, C5H5)", "note": "Its own record lists doubts.", "rev-vdW-DF2": -1.11, "r²SCAN+rVV10": -1.41, "optB88-vdW": -1.06, "RPBE": 0.1}, {"member": "acac*, 4 in the cell, or 2.4 a nm² (acac is acetylacetonate, C5H7O2)", "note": "Its own record lists doubts.", "rev-vdW-DF2": -1.22, "r²SCAN+rVV10": -1.57, "optB88-vdW": -1.21, "RPBE": 0.16}, {"member": "dmap*, 4 in the cell, or 2.4 a nm² (dmap is 1-dimethylamino-2-propoxide, C5H12NO)", "note": "Its own record lists doubts. ", "r²SCAN+rVV10": -1.19, "optB88-vdW": -0.95, "RPBE": -0.26}, {"member": "(EtCp)*, 5 in the cell, or 3.0 a nm² (EtCp is ethylcyclopentadienyl, C7H9)", "note": "Its own record lists doubts.", "rev-vdW-DF2": -0.74, "r²SCAN+rVV10": -1.09, "optB88-vdW": -0.7, "RPBE": 0.2}, {"member": "Me-amd*, 5 in the cell, or 3.0 a nm² (Me-amd is N,N'-dimethylacetamidinate, C4H9N2)", "note": "Its own record lists doubts. ", "rev-vdW-DF2": -0.35, "r²SCAN+rVV10": -0.81, "optB88-vdW": -0.23, "RPBE": 1.87}, {"member": "CH2CHCH2*, 3 in the cell, or 3.2 a nm²", "note": "Its own record lists doubts.", "rev-vdW-DF2": -1.34, "r²SCAN+rVV10": -1.65, "optB88-vdW": -1.37, "RPBE": 0.03}, {"member": "PF3*, 3 in the cell, or 3.2 a nm²", "rev-vdW-DF2": -1.24, "r²SCAN+rVV10": -1.6, "optB88-vdW": -1.2, "RPBE": 0.02}, {"member": "(Cp)*, 6 in the cell, or 3.7 a nm² (Cp is cyclopentadienyl, C5H5)", "note": "Its own record lists doubts.", "rev-vdW-DF2": -0.76, "r²SCAN+rVV10": -1.12, "optB88-vdW": -0.65, "RPBE": 0.76}, {"member": "CH3*, 5 in the cell, or 5.3 a nm²", "rev-vdW-DF2": -1.41, "r²SCAN+rVV10": -1.69, "optB88-vdW": -1.39, "RPBE": -0.29}, {"member": "CH3*, 7 in the cell, or 7.5 a nm²", "note": "Its own record lists doubts. ", "r²SCAN+rVV10": -0.63, "optB88-vdW": -0.3, "RPBE": 1.16}, {"member": "Cl*, 7 in the cell, or 7.5 a nm²", "note": "Its own record lists doubts.", "r²SCAN+rVV10": -1.61, "optB88-vdW": -1.27, "RPBE": -0.08}, {"member": "CO*, 8 in the cell, or 8.5 a nm²", "note": "Its own record lists doubts.", "rev-vdW-DF2": -0.36, "r²SCAN+rVV10": -0.48, "optB88-vdW": -0.47, "RPBE": 1.31}, {"member": "Al*, 12 in the cell, or 12.8 a nm²", "note": "Its own record lists doubts.", "rev-vdW-DF2": -1.11, "r²SCAN+rVV10": -1.17, "optB88-vdW": -1.14, "RPBE": -0.63}, {"member": "Ni*, 21 in the cell, or 22.4 a nm²", "note": "Its own record lists doubts.", "rev-vdW-DF2": -2.44, "r²SCAN+rVV10": -2.76, "optB88-vdW": -2.43, "RPBE": -1.69}]}]}